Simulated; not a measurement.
{"formula": "Zr3NbPd12", "space_group": "P4/mmm", "property": "Bader charges", "method": {"name": "r²SCAN, with Bader's analysis of the density", "program": "our DFT code", "known_error": "In our tests on over 100 crystals, our DFT code's and VASP's mean charges of an element differed by 0.01 e in the median, and by about 0.3 e at most, in perchlorates, where our DFT code's match a calculation with all the electrons."}, "notes": ["Sites are numbered by element in the order of the structure's list, and are given only where an element's atoms differ by 0.05 e or more.", "A Bader charge is not an oxidation state: in a salt it's usually smaller, and in an alloy it also counts how the atoms share the space.", "Our own script averages the atoms' charges, and gives any maximum of the density on a bond between two like atoms of a non-metal or metalloid to those atoms.", "Electrons between the atoms, as in an electride, count as an atom's unless the density has a maximum there.", "The remaining notes are on the crystal's structure and ground state.", "r²SCAN can give a metal moments that are too large, or that the real one lacks, and can choose the wrong order."], "caution": "The crystal's structure or ground state is in some doubt; see the notes after the results.", "values": {"mean_charges_e": {"Zr": 1.81, "Nb": 1.38, "Pd": -0.57}, "charges_of_unlike_sites_e": {"Pd1": -0.6, "Pd2": -0.48, "Pd3": -0.59, "Pd4": -0.6, "Pd5": -0.54}, "mean_basin_volumes_Å3": {"Zr": 12.4, "Nb": 13.5, "Pd": 16.9}}, "structure": {"cell": {"a": 3.987, "c": 15.949}, "sites": [["Zr", "1a", 0, 0, 0], ["Zr", "2g", 0, 0, 0.2518], ["Nb", "1b", 0, 0, 0.5], ["Pd", "1c", 0.5, 0.5, 0], ["Pd", "1d", 0.5, 0.5, 0.5], ["Pd", "2h", 0.5, 0.5, 0.2509], ["Pd", "4i", 0, 0.5, 0.1254], ["Pd", "4i", 0, 0.5, 0.3763]], "relaxed_in": "r²SCAN", "starting_structure": "a calculated one from the Alexandria database"}, "ground_state": {"method": "r²SCAN", "program": "our DFT code", "energy_above_hull_meV_per_atom": 62, "magnetic_order": "ferromagnetic", "kind_of_order_is_decided_in_this_method": false}, "notes_on_the_results": {"notes": ["The remaining notes are on the crystal's structure and ground state.", "The magnetic order is undecided, since the lowest states are too close to rank with confidence."]}, "run_times": {"this_property": ["Our DFT code, r²SCAN single point with Bader charges (16 atoms, 864 k-points, spin-polarised): 2.0 min on 16 vCPUs (Intel Xeon)."]}}